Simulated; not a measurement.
{"title": "On bare monoclinic ZrO₂(-111), TiF₄ converts the oxide: one Zr atom leaves with F ligands, and the rest of the reagent stays", "sort": "conversion", "process": "A model of a step in thermal atomic layer etching. Materials and reagents are varied systematically, so this pair needn't be a known or workable etch.", "surface": "bare monoclinic ZrO₂(-111). The reacting atom is one of the top Zr atoms, chosen for its low coordination. It starts with 6 O as neighbours.", "notation": "Each energy is that of its equation's right side less the left, so it's negative where energy is released. What isn't in square brackets is a gas.", "series": [{"series": "On oxides, TiF₄ converts the oxide: a metal atom leaves with F ligands, and the rest of the reagent stays", "what_changes": "the surface", "here": "bare monoclinic ZrO₂(-111)"}, {"series": "On bare monoclinic ZrO₂(-111), a reagent converts the oxide: one Zr atom leaves with F ligands, and the rest of the reagent stays", "what_changes": "the reagent", "here": "TiF₄"}], "method": {"slab": "The slab was cut from the bulk crystal, with 3 trilayers, of which the lowest is held. Its back is bare and relaxed. For this record DFT relaxed all but the 36 held atoms of the slab's 108 (Zr₃₆O₇₂), in a periodic cell of 11.97 by 12.18 Å at 114° (1.33 nm²) that is 27.5 Å high.", "dft": "Plane-wave PAW DFT in our DFT code, with a cutoff of 570 eV (around which the plane waves fade out), the Γ point alone, Gaussian smearing of 0.02 eV and a dipole correction. Each gas is one molecule in a box, at the same cutoff. Structures were converged on r²SCAN+rVV10's own forces, to 0.03 eV/Å unless a doubt says otherwise, by our optimiser, in which a learned potential only chooses the next point. Each energy is then a single point with a search for lower electronic states, magnetic ones included. The values in HSE06-D3(BJ), rev-vdW-DF2, RPBE and ωB97M-V are such single points on r²SCAN+rVV10's structures, and not those methods' own minima or saddles. RPBE has no dispersion term, so can put a state that dispersion binds, as it does a large adsorbed molecule, far too high.", "search": "Each changed surface was searched with the potential PET-MAD-S 1.6, learned from r²SCAN without spin, with D3(BJ) added, in 432 relaxations from random starts, short hot dynamics, ligands placed anew and hops of anions. Only forms in which every ligand is whole and bonded to some metal atom or the new centre, and no other metal atom has moved by over 1.6 Å, were counted. Those counts include a deeper search, from new starts and with more moves of anions, for the surface with 1 Ti in place of its Zr atom. Molecules' shapes and spins were searched with the learned potential OrbMol-v2. DFT relaxed the lowest one or few of each, and its own lowest is given. A lower form may exist."}, "known_errors": ["This sort of step hasn't been checked against measurements on surfaces.", "A search with twice the effort and another seed led DFT to a form of one of the changed surfaces over 0.1 eV lower in 11 of 46 repeated cases (by up to 1.33 eV). Those repeats were made without any deeper search. On halides, slabs with 1.5 to 2.1 times the atoms changed 12 cases' energies by 0.076 eV on average (2.1% of their mean size), and by at most 0.22. VASP, on the same structures and where it found the same total moments, changed 26 cases' energies by 0.035 eV on average (1.3% of their mean size), and by at most 0.18. A finer k-mesh changed 24 cases' energies by 0.007 eV on average (0.2% of their mean size), and by at most 0.08.", "With two or more ligands on the atom, one search alone can miss a far lower form. ", "Molecules and crystals passed our check of the changes between like cases, against measured or tabulated enthalpies, which include the vibrations that these energies lack. r²SCAN+rVV10's mean errors, with their shares of the enthalpies' mean size, were 0.17 eV (5%) for 19 sublimations of halides, 0.10 eV (9%) for 13 gaseous dimers and adducts, 0.31 eV (33%) for 9 gas reactions that each exchange two to four F for Cl (half of it from InF₃ alone) and 0.33 eV (35%) for 4 reactions that form gaseous acetylacetonates. In the first two groups its values mostly lie above the enthalpies. On r²SCAN+rVV10's structures the four shares were 4, 8, 50 and 52% in HSE06-D3(BJ); 11, 10, 39 and 46% in rev-vdW-DF2; 43, 42, 41 and 53% in RPBE; 4, 5, 35 and 24% in ωB97M-V.", "Energies are electronic ones, extrapolated to no smearing, with no zero-point, thermal or entropy terms and no spin–orbit coupling. They hold for this slab and coverage, and the slab's size wasn't varied for this case.", "These are differences between minima. No barrier was calculated, nor any decomposition of the ligands, and each gas is the one written molecule, though some would condense or form larger ones.", "A conversion counts from the free reagent and the bare surface, so it includes the binding of all that stays. The merely adsorbed reagent may lie far lower, so a negative value doesn't show that the oxide is etched."], "values": [{"quantity": "energy of the conversion", "definition": "[the starting surface] + TiF₄ → [the surface with 1 Ti in place of its Zr atom] + ZrF₄", "eV": {"r²SCAN+rVV10": 0.81, "HSE06-D3(BJ)": 0.8, "rev-vdW-DF2": 0.69, "RPBE": 0.44, "ωB97M-V": 0.88}, "agreement": "The 4 methods with dispersion agree on the sign, and span 0.19 eV, or 23% of r²SCAN+rVV10's value. RPBE, without dispersion, has the same sign as r²SCAN+rVV10."}], "states": {"about": "All of these are r²SCAN+rVV10's, unless a key names another method. An atom's number is its place in the cell, and a bonded neighbour is any atom within about 1.3 times the sum of the covalent radii. A slab's gap and edges are those of the whole thin slab at its k-points, surface states and underside included, so they aren't the material's own. Where a molecule has no bound empty level, its LUMO is a state of its box. The dipole is the whole cell's, and is positive where its positive end is on top. Numbers differ from state to state. Positions are those of the reacting atom, its ligands and their bonded neighbours, or of the atoms around a vacancy, with the vacuum along +z.", "each": [{"state": "the starting surface", "formula": "Zr₃₆O₇₂", "bonded_neighbours_Å": {"Zr99": "O106 1.98, O75 2.00, O96 2.13, O78 2.26, O105 2.27, O102 2.28"}, "bonds_that_tie_it_to_the_surface_Å": {"Zr99": [1.98, 2.0, 2.13, 2.26, 2.27, 2.28]}, "bader_charges_e": {"Zr99": 2.65}, "gap_eV": {"r²SCAN+rVV10": 4.17, "HSE06-D3(BJ)": 5.26}, "band_edges_from_the_vacuum_eV": {"r²SCAN+rVV10": {"highest_filled": -6.88, "lowest_empty": -2.71}, "HSE06-D3(BJ)": {"highest_filled": -7.57, "lowest_empty": -2.31}}, "dipole_e_Å": 0.0, "positions_Å": "O75 -0.26 2.79 12.31; O78 -3.07 3.64 12.66; O96 0.11 5.24 13.88; Zr99 -1.19 3.55 13.91; O102 -2.42 1.66 14.27; O105 -2.34 5.45 14.36; O106 0.34 2.67 14.81"}, {"state": "TiF₄", "formula": "TiF₄", "bonded_neighbours_Å": {"Ti1": "F4 1.75, F5 1.75, F3 1.75, F2 1.75"}, "bader_charges_e": {"Ti1": 2.42, "F5": -0.61}}, {"state": "the surface with 1 Ti in place of its Zr atom", "formula": "TiZr₃₅O₇₂", "other_starts_relaxed_by_dft_lie_higher_by_eV": [0.0], "bonded_neighbours_Å": {"Ti108": "O105 1.77, O75 1.85, O96 1.88, O104 2.23, O78 2.24"}, "bonds_that_tie_it_to_the_surface_Å": {"Ti108": [1.77, 1.85, 1.88, 2.23, 2.24]}, "bader_charges_e": {"Ti108": 2.28}, "gap_eV": {"r²SCAN+rVV10": 3.62, "HSE06-D3(BJ)": 4.84}, "band_edges_from_the_vacuum_eV": {"r²SCAN+rVV10": {"highest_filled": -6.96, "lowest_empty": -3.34}, "HSE06-D3(BJ)": {"highest_filled": -7.65, "lowest_empty": -2.8}}, "dipole_e_Å": -0.06, "positions_Å": "O75 -0.28 2.85 12.30; O78 -3.00 3.60 12.70; O96 0.09 5.20 13.70; O104 -2.28 5.45 14.32; O105 0.15 2.79 14.73; Ti108 -1.03 3.70 13.76"}, {"state": "ZrF₄", "formula": "ZrF₄", "bonded_neighbours_Å": {"Zr1": "F5 1.90, F3 1.90, F2 1.90, F4 1.90"}, "bader_charges_e": {"Zr1": 2.75, "F2": -0.69, "F3": -0.69, "F4": -0.69, "F5": -0.69}, "homo_lumo_gap_eV": {"r²SCAN+rVV10": 8.62, "HSE06-D3(BJ)": 10.13}, "positions_Å": "Zr1 8.29 8.17 8.05; F2 6.61 7.51 8.66; F3 9.40 6.71 7.57; F4 8.02 9.29 6.55; F5 9.12 9.16 9.45"}]}, "run_times": ["r²SCAN+rVV10 relaxation in our DFT code, with the learned potential PET-MAD choosing the steps, 3 runs (108 atoms): 32 to 37 s each on 16 vCPUs (AMD EPYC).", "r²SCAN+rVV10 single point in our DFT code, with a search for lower electronic states, 3 runs (108 atoms): 66 to 83 s each on 16 vCPUs (AMD EPYC).", "search for low forms with the learned potential PET-MAD and D3(BJ), 3 runs (108 to 111 atoms): 1,262 to 2,670 s each on 16 vCPUs (Intel Xeon).", "search for low forms with the learned potential PET-MAD and D3(BJ), 2 runs (108 to 111 atoms): 1,792 to 2,085 s each on 32 vCPUs (AMD EPYC, Intel Xeon).", "rev-vdW-DF2 single point in our DFT code, with a search for lower electronic states, 2 runs (108 atoms): 32 to 39 s each on 16 vCPUs (AMD EPYC).", "RPBE single point in our DFT code, with a search for lower electronic states, 2 runs (108 atoms): 24 to 29 s each on 16 vCPUs (AMD EPYC).", "HSE06-D3(BJ) single point in our DFT code, with a search for lower electronic states (108 atoms): 20 s on one H200.", "ωB97M-V single point in our DFT code, with a search for lower electronic states (108 atoms): 36 s on one H200.", "search for a molecule's low forms with the learned potential OrbMol-v2, 2 runs (5 atoms): 13 s each on 8 vCPUs (Intel Xeon).", "r²SCAN+rVV10 relaxation of a molecule in our DFT code, with the learned potential OrbMol-v2 choosing the steps, 2 runs (5 atoms): 17 to 35 s each on 16 vCPUs (AMD EPYC).", "r²SCAN+rVV10 single point of a molecule in our DFT code, with a search for lower electronic states, 2 runs (5 atoms): 44 to 60 s each on 8 vCPUs (AMD EPYC).", "rev-vdW-DF2 single point of a molecule in our DFT code, with a search for lower electronic states, 2 runs (5 atoms): 20 to 32 s each on 8 vCPUs (AMD EPYC).", "RPBE single point of a molecule in our DFT code, with a search for lower electronic states, 2 runs (5 atoms): 12 to 19 s each on 8 vCPUs (AMD EPYC).", "HSE06-D3(BJ) single point of a molecule in our DFT code, with a search for lower electronic states, 2 runs (5 atoms): 11 to 12 s each on one H200.", "ωB97M-V single point of a molecule in our DFT code, with a search for lower electronic states, 2 runs (5 atoms): 10 to 14 s each on one H200.", "HSE06-D3(BJ) single point in our DFT code, with a search for lower electronic states (108 atoms): 21 s on one H100.", "ωB97M-V single point in our DFT code, with a search for lower electronic states (108 atoms): 43 s on one H100."]}